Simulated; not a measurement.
{"formula": "C14H20N2O3", "space_group": "C2", "property": "relaxed structure and formation energy", "method": {"name": "r²SCAN+rVV10", "program": "dft", "known_error": "On molecular and organic crystals with hydrogen in our tests, none with a Hubbard U, it put 14 formation energies 0.1 eV per atom below their measured enthalpies, and made volumes 5% too small, on average. Its competing phases and elements may have used any of our builds. Put on one zero, their energies agreed within 0.13 meV per atom in nine of ten, but about one magnetic run in fifty ended in another state."}, "notes": ["The hull is built from a list of measured and predicted phases of these elements, in the same method. Most of those were relaxed by a learned potential and then loosely by DFT, which in a few left the potential's cell as it was.", "The formation energy leaves out zero-point energy, which matters with so much hydrogen, and in our tests those of compounds rich in N–H bonds lay 0.06 to 0.19 eV per atom below their measured enthalpies.", "The cohesive energy is relative to free atoms, and not to free molecules.", "An organic compound can lie far above the hull and still keep, since its bonds change only over high barriers.", "The groups are judged by their atoms' distances, and leave out bonds to metals.", "A label such as C1 counts that element's sites, in the structure's order.", "The formation energy is relative to graphite, H₂ molecules, O₂ molecules and N₂ molecules.", "Our list of phases has no other structure of this formula, so none was compared.", "In a crystal of molecules, the gap in r²SCAN+rVV10 was typically 35 to 45% narrower than by G₀W₀ in our tests."], "values": {"formation_energy_eV_per_atom": -0.236, "energy_above_hull_meV_per_atom": 154, "cohesive_energy_eV_per_atom": 4.67, "band_gap_eV": 4.05, "gap_is_direct": false, "least_direct_gap_eV": 4.07, "density_g_per_cm3": 1.41, "volume_Å3_per_atom": 8.01, "magnetic_order": "none", "covalent_groups_of_non_metals_per_formula_unit": {"C14H20N2O3": 1}, "dimensions_of_bonding": 0, "is_polar": true, "nearest_neighbours_Å": {"H–O": 0.99, "H–N": 1.02, "C–H": 1.08, "C–O": 1.23, "C–C": 1.39}, "neighbours": {"C1, C4, C5, C6, C8 and C12": "2 H at 1.09 to 1.10 Å (106 to 107° apart) and 2 C at 1.50 to 1.53 Å (C–C–C 111 to 115°)", "C2, C3, C11, C13 and C14": "1 H at 1.08 Å and 2 C at 1.39 to 1.40 Å (C–C–C 119 to 121°)", "C7 and C10": "1 O at 1.23 to 1.25 Å, 1 N at 1.33 to 1.36 Å and 1 C at 1.50 to 1.51 Å", "C9": "2 C at 1.40 Å and 1 N at 1.41 Å", "H1, H2, H3, H4, H5, H6, H7, H8, H9, H10, H12, H14, H15, H16, H17, H18 and H19": "1 C at 1.08 to 1.10 Å", "H11 and H13": "1 N at 1.02 Å, facing 1 O at 1.87 to 1.94 Å (N–H···O 156 to 166°)", "H20": "1 O at 0.99 Å, facing 1 O at 1.71 Å (O–H···O 156°)", "O1 and O2": "1 C at 1.23 to 1.25 Å", "O3": "1 H at 0.99 Å and 1 N at 1.38 Å", "N1": "1 H at 1.02 Å and 2 C at 1.36 and 1.41 Å (C–N–C 128°)", "N2": "1 H at 1.02 Å, 1 C at 1.33 Å and 1 O at 1.38 Å (C–N–O 120°)"}, "lowest_mixture_of_other_formulas": [{"formula": "NH3·H2O", "space_group": "Pbca", "share_of_atoms": 0.359, "formation_energy_eV_per_atom": -0.675}, {"formula": "C", "share_of_atoms": 0.308}, {"formula": "CH4", "space_group": "I-43m", "share_of_atoms": 0.256, "formation_energy_eV_per_atom": -0.258, "structure_is_from": "the Materials Project"}, {"formula": "H2O", "space_group": "R-3", "share_of_atoms": 0.077, "formation_energy_eV_per_atom": -1.067, "structure_is_from": "the Materials Project"}], "energy_above_that_mixture_meV_per_atom": 154}, "structure": {"cell": {"a": 14.151, "b": 5.055, "c": 18.111, "beta": 105.34}, "sites": [["C", "4c", 0.0743, 0, 0.1235], ["C", "4c", 0.089, 0.428, 0.7129], ["C", "4c", 0.0951, 0.4377, 0.7906], ["C", "4c", 0.089, 0.9405, 0.2648], ["C", "4c", 0.1071, 0.8824, 0.4075], ["C", "4c", 0.1227, 0.8452, 0.1962], ["C", "4c", 0.1213, 0.9455, 0.0597], ["C", "4c", 0.1334, 0.78, 0.3364], ["C", "4c", 0.1347, 0.6216, 0.6795], ["C", "4c", 0.1338, 0.7903, 0.5505], ["C", "4c", 0.146, 0.6409, 0.8357], ["C", "4c", 0.1413, 0.6899, 0.4737], ["C", "4c", 0.1871, 0.8241, 0.7249], ["C", "4c", 0.192, 0.8326, 0.8025], ["H", "4c", -0.0034, 0.9469, 0.1035], ["H", "4c", 0.009, 0.9296, 0.2518], ["H", "4c", 0.0279, 0.913, 0.3958], ["H", "4c", 0.0501, 0.2684, 0.6776], ["H", "4c", 0.0613, 0.284, 0.8163], ["H", "4c", 0.0775, 0.2126, 0.1354], ["H", "4c", 0.1023, 0.5012, 0.4607], ["H", "4c", 0.1091, 0.1496, 0.2753], ["H", "4c", 0.1092, 0.5739, 0.3261], ["H", "4c", 0.1057, 0.6346, 0.1864], ["H", "4c", 0.1235, 0.4059, 0.581], ["H", "4c", 0.1412, 0.0759, 0.4234], ["H", "4c", 0.1271, 0.3492, 0.0375], ["H", "4c", 0.1497, 0.65, 0.8962], ["H", "4c", 0.2024, 0.8648, 0.2087], ["H", "4c", 0.2133, 0.7777, 0.3477], ["H", "4c", 0.219, 0.6437, 0.4803], ["H", "4c", 0.2234, 0.9728, 0.6995], ["H", "4c", 0.2322, 0.9913, 0.8373], ["H", "4c", 0.2461, 0.1828, 0.9734], ["O", "4c", 0.1344, 0.0277, 0.5662], ["O", "4c", 0.1403, 0.7174, 0.0414], ["O", "4c", 0.1756, 0.1328, 0.9599], ["N", "4c", 0.1298, 0.5949, 0.6011], ["N", "4c", 0.1423, 0.16, 0.0245]], "relaxed_in": "r²SCAN+rVV10", "before_relaxation": {"source": "a measured one from the Crystallography Open Database", "space_group": "C2", "cell": {"a": 15.027, "b": 5.096, "c": 18.258, "beta": 104.15}, "sites": [["C", "4c", 0.0814, 0, 0.1256], ["C", "4c", 0.0896, 0.4248, 0.7108], ["C", "4c", 0.0933, 0.4387, 0.788], ["C", "4c", 0.0927, 0.9343, 0.266], ["C", "4c", 0.1087, 0.8685, 0.4078], ["C", "4c", 0.126, 0.8438, 0.1978], ["C", "4c", 0.1265, 0.9435, 0.0617], ["C", "4c", 0.1328, 0.772, 0.3359], ["C", "4c", 0.1336, 0.6165, 0.678], ["C", "4c", 0.1337, 0.7796, 0.5492], ["C", "4c", 0.1405, 0.6395, 0.831], ["C", "4c", 0.1406, 0.6799, 0.4726], ["C", "4c", 0.1822, 0.8142, 0.7219], ["C", "4c", 0.1855, 0.8259, 0.7979], ["H", "4c", 0.0167, 0.9553, 0.1096], ["H", "4c", 0.0263, 0.9227, 0.2543], ["H", "4c", 0.0428, 0.8906, 0.3983], ["H", "4c", 0.058, 0.2889, 0.6816], ["H", "4c", 0.0639, 0.3121, 0.8103], ["H", "4c", 0.0859, 0.1862, 0.1369], ["H", "4c", 0.1047, 0.5202, 0.4614], ["H", "4c", 0.1095, 0.1167, 0.2764], ["H", "4c", 0.1115, 0.5926, 0.3265], ["H", "4c", 0.1119, 0.659, 0.189], ["H", "4c", 0.1282, 0.4282, 0.5827], ["H", "4c", 0.1371, 0.0383, 0.4216], ["H", "4c", 0.139, 0.3063, 0.0438], ["H", "4c", 0.1422, 0.6502, 0.8822], ["H", "4c", 0.1921, 0.8639, 0.2085], ["H", "4c", 0.1991, 0.7702, 0.3443], ["H", "4c", 0.2041, 0.6345, 0.4756], ["H", "4c", 0.2127, 0.9395, 0.7001], ["H", "4c", 0.2182, 0.9598, 0.8272], ["H", "4c", 0.2263, 0.0383, 0.9725], ["O", "4c", 0.1341, 0.0129, 0.5647], ["O", "4c", 0.1441, 0.7189, 0.0446], ["O", "4c", 0.1788, 0.1246, 0.9624], ["N", "4c", 0.1314, 0.5863, 0.5996], ["N", "4c", 0.1462, 0.1525, 0.0268]]}}, "measured": ["Measured at an unlisted temperature: a = 15.027 Å, b = 5.096 Å, c = 18.258 Å and β = 104.15° (Puigjaner et al., CrystEngComm, 2012; COD 7206989). The relaxed volume is 7.8% smaller. In the measured cell, the relaxed fractional coordinates put every atom but H within 0.12 Å of its measured place, and every H within 0.77 Å. A measured place of H is often rough, above all where it was found with X-rays, which hardly see H and put it too near the atom that it is bonded to."], "notes_on_the_results": {"notes": ["DFT reaches this structure both by itself and after a learned potential has taken the relaxation's first steps. No distortion of lower symmetry was looked for, except any that an order of spins or orbitals brings, so the crystal may be unstable against one.", "Its volume ends 8% smaller than in the measured structure from which it began. The calculation leaves out thermal and zero-point expansion.", "The strongest bonds, judged by their lengths, form separate C₁₄H₂₀O₃N₂ groups, and the shortest contact between those is H–O at 1.71 Å. Between atoms other than H it is O–O at 2.65 Å.", "No moments survive from a start with parallel spins.", "The band gap is indirect, from the zone-boundary point k = (1, 0, −0.5) to the zone-boundary point k = (0.5, 0.5, −0.5). The least direct gap lies at the zone-boundary point k = (1, 0, −0.5). Here k is in the reciprocal axes of the conventional cell."]}, "run_times": {"relaxation_and_ground_state": ["The learned potential PET-MAD, first guess at the structure, which DFT may not use (78 atoms): 64 s on 4 vCPUs (AMD EPYC).", "r²SCAN+rVV10 single point, 2 runs (78 atoms, 15 k-points, spin-polarised): 33 to 36 s each on 16 vCPUs (Intel Xeon).", "r²SCAN+rVV10 relaxation, 5 runs (78 atoms): from 12 s (12 k-points, 2 steps) to 32 s (80 k-points, 2 steps) on 16 vCPUs (AMD EPYC), summing to 1.8 min.", "r²SCAN+rVV10 single point with band energies, 2 runs (78 atoms, 25 k-points): 29 s (bands at 53 k-points) and 57 s (bands at 50 k-points) on 16 vCPUs.", "Together these used 74 vCPU-minutes."]}}